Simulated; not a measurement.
{"formula": "TiIrPd", "space_group": "Cmcm", "property": "relaxed structure and formation energy", "method": {"name": "r²SCAN", "program": "dft", "known_error": "On alloys and other crystals with few anions or none in our tests, it missed measured formation enthalpies by 0.05 eV per atom and volumes by 1.5% on average. Its competing phases and elements may have used any of our builds. Put on one zero, their energies agreed within 0.13 meV per atom in nine of ten, but about one magnetic run in fifty ended in another state."}, "notes": ["DFT took every step of the relaxation. No distortion of lower symmetry was looked for, except any that an order of spins or orbitals brings, so the crystal may be unstable against one.", "The values with spin–orbit coupling rest on a further run, with no atom moved. All the others leave it out.", "The hull is built from a list of measured and predicted phases of these elements, in the same method. Most of those were relaxed by a learned potential and then loosely by DFT, which in a few left the potential's cell as it was.", "In our tests the cohesive energies of 22 transition metals missed by 0.4 eV per atom on average, and a compound carries its elements' errors in proportion.", "The states at the Fermi level are averaged over about 0.1 eV.", "The formation energy is relative to ω-Ti (lower in r²SCAN than its usual form), fcc Ir and fcc Pd (ferromagnetic in r²SCAN, unlike the real metal; the moments lower that metal by about 10 meV per Pd atom).", "Our list of phases has no other structure of this formula, so none was compared."], "caution": "Some of these results are doubtful; see the notes after them.", "values": {"formation_energy_eV_per_atom": -0.694, "energy_above_hull_meV_per_atom": 104, "cohesive_energy_eV_per_atom": 6.0, "band_gap_eV": 0.0, "states_at_fermi_level_per_eV_per_atom": 0.66, "unenhanced_sommerfeld_coefficient_mJ_per_K2_per_mol_of_atoms": 1.56, "density_g_per_cm3": 13.04, "volume_Å3_per_atom": 14.7, "magnetic_order": "none", "formation_energy_with_spin_orbit_eV_per_atom": -0.688, "band_gap_with_spin_orbit_eV": 0.0, "states_at_fermi_level_with_spin_orbit_per_eV_per_atom": 0.66, "dimensions_of_bonding": 3, "is_polar": false, "nearest_neighbours_Å": {"Ti–Pd": 2.64, "Ti–Ir": 2.69}, "neighbours": {"Ti": "4 Pd (2 at 2.64 and 2 at 2.83 Å), 6 Ir (4 at 2.69 and 2 at 2.77 Å) and 2 Ti at 2.96 Å [cuboctahedron]", "Ir": "6 Ti (4 at 2.69 and 2 at 2.77 Å), 2 Ir at 2.79 Å and 4 Pd (2 at 2.81 and 2 at 2.83 Å) [cuboctahedron]", "Pd": "4 Ti (2 at 2.64 and 2 at 2.83 Å), 4 Pd at 2.69 Å and 4 Ir (2 at 2.81 and 2 at 2.83 Å) [cuboctahedron]"}, "lowest_mixture_of_other_formulas": [{"formula": "TiPd3", "space_group": "P6_3/mmc", "share_of_atoms": 0.444, "formation_energy_eV_per_atom": -0.658, "structure_is_from": "the Materials Project"}, {"formula": "Ti3Ir5", "space_group": "Cmmm", "share_of_atoms": 0.296, "formation_energy_eV_per_atom": -0.89, "structure_is_from": "Alexandria"}, {"formula": "Ti3Ir4", "space_group": "P-1", "share_of_atoms": 0.259, "formation_energy_eV_per_atom": -0.93, "structure_is_by_analogy": true}], "energy_above_that_mixture_meV_per_atom": 104}, "structure": {"cell": {"a": 3.642, "b": 12.297, "c": 3.94}, "sites": [["Ti", "4c", 0, 0.0898, 0.25], ["Ir", "4c", 0, 0.4196, 0.25], ["Pd", "4c", 0, 0.7452, 0.25]], "relaxed_in": "r²SCAN", "before_relaxation": {"source": "a calculated one from the Alexandria database", "space_group": "Cmcm", "cell": {"a": 3.695, "b": 12.362, "c": 3.942}, "sites": [["Ti", "4c", 0, 0.0899, 0.25], ["Ir", "4c", 0, 0.4199, 0.25], ["Pd", "4c", 0, 0.7466, 0.25]]}}, "notes_on_the_results": {"notes": ["Started from a learned potential's guess instead, DFT relaxes the crystal into another form, which isn't clearly lower.", "No lower state came from starting with parallel or opposed spins."]}, "run_times": {"relaxation_and_ground_state": ["The learned potential PET-MAD, first guess at the structure, which DFT may not use (6 atoms): 12 s on 4 vCPUs (AMD EPYC).", "r²SCAN single point, 20 runs: from 5 s (6 atoms, 400 k-points, light settings) to 34 s (12 atoms, 200 k-points, spin-polarised, light settings) on 4 vCPUs, summing to 3.8 min.", "r²SCAN single point, 5 runs (12 atoms, spin-polarised, light settings): from 8 s to 13 s (both of those: 200 k-points) on 16 vCPUs (AMD EPYC), summing to 57 s.", "r²SCAN relaxation, 3 runs (6 atoms): from 8 s (200 k-points, 5 steps) to 21 s (450 k-points, 7 steps) on 4 vCPUs, summing to 39 s.", "r²SCAN relaxation (6 atoms, 960 k-points, 5 steps): 9 s on 16 vCPUs (AMD EPYC).", "r²SCAN single point with band energies (6 atoms, 480 k-points, bands at 375 k-points): 11 s on 16 vCPUs (Intel Xeon).", "r²SCAN single point with density of states (6 atoms, 288 k-points, 2,304-point k-mesh for the density of states): 11 s on 4 vCPUs (AMD EPYC).", "r²SCAN+SOC single point with density of states (6 atoms, 288 k-points, 2,304-point k-mesh for the density of states): 30 s on 16 vCPUs (Intel Xeon).", "Together these used 48 vCPU-minutes."]}}